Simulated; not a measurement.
{"material": "amorphous La₈₀Zr₁₃Hf₇ oxide", "nominal_atomic_percent": {"Hf": 2.69, "La": 30.77, "O": 61.54, "Zr": 5.0}, "how_its_cells_were_made": "The learned potential PET-MAD-S 1.6 cooled 6 melts of about 100 atoms (starting temperature 3700 to 4100 K) at 86 to 270 K/ps, with its pressure corrected to DFT's, to 45% of their starting temperature, and then to 300 K in a few ps. VASP, in r²SCAN+rVV10 without spin, then relaxed each glass's atoms and volume at 0 K. Springs kept the hot anions from pairing. So fast a quench leaves more disorder than a real glass has, and the composition may really crystallise or unmix.", "cell": "Number 1 of 6. One cell's values scatter about the glass's.", "atoms_in_the_cell": {"Hf": 3, "La": 30, "O": 61, "Zr": 5}, "structure": {"method": "A learned potential's quench, last relaxed in r²SCAN+rVV10 by our DFT code.", "cubic_cell_side_angstrom": 11.664, "positions_angstrom": {"Hf": [[6.89, 8.02, 10.63], [4.74, 6.88, 4.51], [10.46, 11.34, 6.68]], "La": [[4.37, 5.9, 0.46], [0.76, 0.32, 0.93], [1.3, 5.68, 3.54], [8.12, 2.74, 7.25], [9.29, 5.32, 1.4], [8.23, 0.15, 4.4], [1.16, 3.74, 11.25], [5.1, 3.09, 9.32], [10.53, 2.5, 3.24], [4.18, 8.88, 8.7], [9.58, 5.7, 9.24], [7.49, 11.12, 9.11], [9.63, 1.99, 10.9], [3.52, 3.49, 5.85], [3.41, 2.51, 2.1], [11.06, 8.15, 7.32], [5.14, 0.37, 6.57], [7.15, 8.08, 2.54], [10.56, 9.96, 10.55], [9.58, 5.65, 5.04], [1.47, 0.44, 4.9], [2.13, 5.67, 8.08], [4.67, 10.97, 3.37], [7.48, 8.85, 6.32], [4.53, 11.26, 11.48], [10.73, 8.97, 3.55], [0.87, 7.2, 11.39], [2.27, 8.73, 5.63], [1.81, 0.91, 8.94], [6.29, 5.96, 7.45]], "O": [[4.3, 4.7, 7.81], [11.61, 0.47, 10.26], [11.65, 7.36, 5.06], [1.19, 10.08, 3.56], [3.67, 1.59, 4.35], [5.11, 3.42, 11.61], [11.0, 4.7, 3.13], [6.66, 2.02, 5.25], [8.41, 4.1, 3.31], [2.43, 1.65, 11.47], [5.1, 1.03, 1.59], [5.18, 6.62, 2.55], [8.55, 0.42, 6.87], [4.77, 7.76, 6.53], [6.42, 10.51, 4.81], [0.66, 9.57, 0.5], [9.9, 11.59, 0.56], [5.81, 9.72, 10.28], [10.61, 0.47, 4.68], [10.09, 3.31, 5.8], [11.07, 2.56, 0.82], [1.3, 3.84, 5.88], [1.96, 7.95, 7.92], [2.47, 4.65, 1.54], [3.35, 10.91, 9.44], [5.19, 7.06, 10.08], [3.36, 10.78, 5.66], [3.66, 1.88, 7.56], [6.05, 10.18, 7.67], [6.39, 1.38, 8.44], [0.8, 7.51, 2.21], [10.95, 7.74, 9.72], [3.0, 10.86, 1.56], [7.93, 1.2, 2.27], [1.11, 1.67, 2.91], [7.6, 4.63, 5.98], [3.07, 7.91, 0.53], [10.89, 5.35, 11.27], [3.66, 8.63, 3.57], [11.36, 5.45, 7.69], [8.19, 3.5, 0.31], [1.3, 3.32, 8.88], [7.46, 6.84, 0.49], [6.75, 7.34, 4.74], [9.26, 7.11, 3.01], [0.15, 1.23, 7.13], [6.14, 10.1, 1.56], [8.69, 10.06, 2.71], [2.34, 5.64, 10.41], [8.28, 9.63, 11.17], [2.87, 6.28, 5.14], [7.07, 4.28, 8.78], [9.06, 7.03, 6.85], [9.95, 3.24, 8.77], [5.19, 4.95, 4.99], [9.5, 9.77, 5.55], [7.72, 7.47, 9.0], [5.66, 3.46, 2.57], [0.47, 10.18, 6.44], [9.85, 10.24, 8.33], [7.16, 0.8, 11.29]], "Zr": [[2.26, 9.0, 2.01], [6.71, 3.77, 4.28], [6.61, 2.46, 1.06], [7.99, 11.07, 1.08], [11.51, 3.35, 7.26]]}}, "density": {"method": "The volume that VASP's r²SCAN+rVV10 gave after the learned potential's quench.", "known_error": "It was 4% from the measured density (root mean square) in 45 oxide glasses and dense films.", "g_per_cm3": 6.42}, "thermal_conductivity": {"method": "Calculated by the harmonic theory of Allen and Feldman, in r²SCAN+rVV10 without spin, by our plane-wave PAW DFT code. That relaxed the cell's atoms again at its volume, to 0.003 eV/Å, and found its force constants by perturbation theory, at 500 eV and Γ. They were interpolated to 4×4×4 wavevectors, with the long-ranged forces of the Born charges. A mode's diffusivity sums its couplings to the others by the heat flux, and we gave that sum's delta function a Gaussian's standard deviation of 0.85 meV, which is four spacings of the lower half of the modes. The modes have Bose–Einstein statistics, and the structure is frozen at every temperature. Anharmonicity, the long free paths of sound waves, any electrons' heat and a film's interfaces are left out.", "known_error": "It usually reads low, and it failed its check on films. For about 55 bulk oxide glasses at room temperature, it gave a median 0.8 of the measured value, and 0.65 to 1.1 for eight in ten. About a quarter of those were measured as diffusivities, which we multiplied by our own heat capacities. For 19 oxide and nitride films the median was 0.8 too, but that range was 0.5 to 1.6, and it predicted the changes between one laboratory's films no better than assuming none. In–Zn and In–Ga–Zn oxides read 0.45 to 0.75, and no oxide of Hf or Zr could be checked. Other temperatures are nearly unchecked, and the cold values can be much lower still, as Si₃N₄'s was at 100 K.", "cautions": ["Some of these results are doubtful; see the notes after them."], "at_300_k_w_per_m_k": 0.751, "along_x_y_and_z_at_300_k_w_per_m_k": [0.746, 0.786, 0.721], "by_temperature_w_per_m_k": {"100 K": 0.436, "150 K": 0.572, "200 K": 0.658, "250 K": 0.714, "300 K": 0.751, "400 K": 0.793, "500 K": 0.815, "600 K": 0.828}, "notes_on_the_results": {"cautions": ["In this cell, the Bragg reflections are near or over our limit for a glass, so there may be some crystalline order."]}}, "dielectric_response": {"method": "Perturbation theory in r²SCAN+rVV10 by our DFT code, on a shifted 2×2×2 mesh, with the ions' part from the harmonic modes at Γ. One soft mode can dominate that part in a cell.", "known_error": "These weren't themselves checked against measurements. In 356 oxide cells both constants were a median 2% above those of a method in VASP, whose static constant erred by about 25% against measured oxides. That one was 1.6 to 1.8 times too high for five of nine films with much La or Zr, and only 0.4 to 0.6 of the four highest measured constants, those of Nb₂O₅, SrTa₂O₆, LaLuO₃ and a bismuth borate.", "electronic_dielectric_constant": 4.38, "static_dielectric_constant": 26.5, "mean_born_charges_e": {"Hf": 4.77, "La": 4.11, "O": -2.67, "Zr": 5.04}}, "notes_on_the_results": {"remarks": ["2 of the 6 melts showed Bragg peaks at first, and ended amorphous only when cooled again, faster."]}, "run_times": ["r²SCAN+rVV10 relaxation, perturbation theory with a field and Allen–Feldman sums in our DFT code (99 atoms): 780 s on 16 vCPUs (AMD EPYC)."]}